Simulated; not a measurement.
{"formula": "Ni9CuGa2", "space_group": "P4/mmm", "property": "relaxed structure and formation energy", "method": {"name": "r²SCAN", "program": "dft", "known_error": "On magnetic metals in our tests, it missed measured formation enthalpies by 0.08 eV per atom and volumes by 2% on average. Its competing phases and elements may have used any of our builds. Put on one zero, their energies agreed within 0.13 meV per atom in nine of ten, but about one magnetic run in fifty ended in another state."}, "notes": ["A learned potential took the relaxation's first steps, and DFT finished it. No distortion of lower symmetry was looked for, except any that an order of spins or orbitals brings, so the crystal may be unstable against one.", "The hull is built from a list of measured and predicted phases of these elements, in the same method. Most of those were relaxed by a learned potential and then loosely by DFT, which in a few left the potential's cell as it was.", "In our tests the cohesive energies of 22 transition metals missed by 0.4 eV per atom on average, and a compound carries its elements' errors in proportion.", "The states at the Fermi level are averaged over about 0.1 eV.", "A label such as Ni1 counts that element's sites, in the structure's order.", "The formation energy is relative to ferromagnetic fcc Ni, fcc Cu and α-Ga.", "Our list of phases has no other structure of this formula, so none was compared.", "r²SCAN can give a metal moments that are too large, or that the real one lacks, and can choose the wrong order."], "structure": {"cell": {"a": 3.531, "c": 10.548}, "sites": [["Ni", "1a", 0, 0, 0], ["Ni", "2e", 0, 0.5, 0.5], ["Ni", "2g", 0, 0, 0.3324], ["Ni", "4i", 0, 0.5, 0.1641], ["Cu", "1c", 0.5, 0.5, 0], ["Ga", "2h", 0.5, 0.5, 0.3314]], "relaxed_in": "r²SCAN", "before_relaxation": {"source": "a calculated one from the Alexandria database", "space_group": "P4/mmm", "cell": {"a": 3.578, "c": 10.65}, "sites": [["Ni", "1a", 0, 0, 0], ["Ni", "2e", 0, 0.5, 0.5], ["Ni", "2g", 0, 0, 0.3321], ["Ni", "4i", 0, 0.5, 0.1642], ["Cu", "1c", 0.5, 0.5, 0], ["Ga", "2h", 0.5, 0.5, 0.3317]]}}, "values": {"formation_energy_eV_per_atom": -0.159, "energy_above_hull_meV_per_atom": 27, "cohesive_energy_eV_per_atom": 4.45, "band_gap_eV": 0.0, "states_at_fermi_level_per_eV_per_atom": 0.68, "unenhanced_sommerfeld_coefficient_mJ_per_K2_per_mol_of_atoms": 1.6, "density_g_per_cm3": 9.23, "volume_Å3_per_atom": 10.96, "magnetic_order": "ferromagnetic", "kind_of_order_is_decided_in_this_method": true, "net_moment_μB_per_formula_unit": 3.98, "dimensions_of_bonding": 3, "is_polar": false, "nearest_neighbours_Å": {"Ni–Cu": 2.47, "Ni–Ni": 2.47, "Ni–Ga": 2.5}, "neighbours": {"Ni1": "8 Ni at 2.47 Å and 4 Cu at 2.50 Å [cuboctahedron]", "Ni2": "8 Ni at 2.50 Å and 4 Ga at 2.51 Å [cuboctahedron]", "Ni3": "4 Ga at 2.50 Å and 8 Ni at 2.50 Å [cuboctahedron]", "Ni4": "8 Ni (2 at 2.47 and 6 at 2.50 Å), 2 Cu at 2.47 Å and 2 Ga at 2.50 Å [cuboctahedron]", "Cu": "12 Ni (8 at 2.47 and 4 at 2.50 Å) [cuboctahedron]", "Ga": "12 Ni (8 at 2.50 and 4 at 2.51 Å) [cuboctahedron]"}, "shortest_distances_of_other_pairs_Å": {"Cu–Ga": 3.5, "Cu–Cu": 3.53, "Ga–Ga": 3.53}, "lowest_mixture_of_other_formulas": [{"formula": "Ni3Ga", "space_group": "Pm-3m", "share_of_atoms": 0.667, "formation_energy_eV_per_atom": -0.278, "structure_is_from": "the Materials Project"}, {"formula": "Ni", "share_of_atoms": 0.25}, {"formula": "Cu", "share_of_atoms": 0.083}], "energy_above_that_mixture_meV_per_atom": 27}, "notes_on_the_results": {"notes": ["The relaxed crystal is itself among the listed phases, one from Alexandria."]}, "run_times": {"relaxation_and_ground_state": ["The learned potential PET-OMat, first guess at the structure, which DFT may not use (12 atoms): 10 s on 4 vCPUs (AMD EPYC).", "r²SCAN single point, 12 runs (12 atoms): from 11 s (324 k-points, light settings) to 74 s (324 k-points, spin-polarised, light settings) on 4 vCPUs (AMD EPYC), summing to 6.5 min.", "r²SCAN single point (12 atoms, 726 k-points, spin-polarised): 17 s on 16 vCPUs (AMD EPYC).", "r²SCAN relaxation, 2 runs (12 atoms, 5 steps): 16 s (726 k-points) and 17 s (288 k-points, spin-polarised) on 16 vCPUs (AMD EPYC).", "r²SCAN single point with band energies (12 atoms, 726 k-points, bands at 164 k-points, spin-polarised): 28 s on 16 vCPUs (AMD EPYC).", "Together these used 47 vCPU-minutes."]}}